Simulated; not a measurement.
{"formula": "Ca2YIn2", "space_group": "P4/mbm", "property": "magnetic ground state among collinear orders", "method": {"name": "r²SCAN", "program": "dft", "known_error": "On metals with no moment on V to Ni or in an f shell in our tests, it told rightly whether a magnet has a net moment or is an antiferromagnet in 4 of 7, gave moments to 7 of 18 that have no magnetic order, and made weak magnets' moments several times too large. Its competing phases and elements may have used any of our builds. Put on one zero, their energies agreed within 0.13 meV per atom in nine of ten, but about one magnetic run in fifty ended in another state."}, "notes": ["The moments are spins alone, and a site's is that within a sphere whose radius is about 0.4 of its atom's shortest bond.", "The polarisation is averaged over about 0.1 eV."], "caution": "Some of these results are doubtful; see the notes after them.", "structure": {"cell": {"a": 8.628, "c": 4.106}, "sites": [["Ca", "4g", 0.1699, 0.6699, 0], ["Y", "2b", 0, 0, 0.5], ["In", "4h", 0.3718, 0.8718, 0.5]], "relaxed_in": "r²SCAN", "starting_structure": "a calculated one from the Alexandria database"}, "values": {"magnetic_order": "ferromagnetic", "kind_of_order_is_decided_in_this_method": false, "net_moment_μB_per_formula_unit": 0.69, "magnetisation_T": 0.053, "site_moments_μB": {"Y": 0.3, "In": -0.03}, "spin_polarisation_at_fermi_level_percent": 23, "list_of_orders": [{"order": "spins opposed in half of the Y–Y pairs at 6.10 Å", "energy_meV_per_magnetic_atom": -2.2}, {"order": "parallel spins", "energy_meV_per_magnetic_atom": 0}, {"order": "no moments", "energy_meV_per_magnetic_atom": 15.3}]}, "ground_state": {"method": "r²SCAN", "program": "dft", "energy_above_hull_meV_per_atom": 99}, "notes_on_the_results": {"notes": ["By their coarse meshes of k-points, the list's energies can be several meV off.", "The magnetic order is undecided, since the lowest states are too close to rank with confidence. One of them has opposed spins and no net moment, and the values are for another. DFT often gives a metal weak moments that the real one lacks, so this one's may not be real.", "This is the lowest state found from eight collinear starts. The list's distances and energies, per Y, are from rougher runs with fewer k-points, on the structure relaxed from parallel spins. With the full k-points, and relaxed only where that promised a gain, the best other state lies 2.4 meV per Y higher."]}}